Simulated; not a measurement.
{"formula": "MoPt6Zn", "space_group": "P4/mmm", "property": "magnetocrystalline anisotropy and orbital moments", "method": {"name": "r²SCAN with spin–orbit coupling, in the projected form, by second variation, summed by tetrahedra", "program": "dft", "known_error": "On 20 ferromagnetic metals in our tests, given their measured structures and orders, it had the measured easy direction for 16 and the anisotropy constant within a factor of two for 10, but another order can reverse its sign. r²SCAN has no unique form for spins that can tilt. On 60 random magnets with small cells, in the DFT code but with smearing, older PAW data and coarser k-meshes, the spin–orbit part in its multicollinear form, which we trust less, differed from the projected form's by a median of 21%, and had the other sign for 6. In the projected form, second variation came within 10% of self-consistent runs for 56 of the 58 of those that had both."}, "notes": ["With so heavy an element, second variation can be a third off a self-consistent result.", "The anisotropy is for 0 K, and includes the dipolar energy. We haven't tested the orbital moments against measurements.", "An element's sites are numbered as they come in the structure.", "The remaining notes are on the crystal's structure and ground state.", "r²SCAN can give a metal moments that are too large, or that the real one lacks, and can choose the wrong order."], "values": {"anisotropy_constant_MJ_per_m3": 0.69, "anisotropy_energy_meV_per_magnetic_atom": 0.52, "easy_axis": "c", "direction_is_clear_of_the_k_point_error": true, "orbital_moments_μB": {"spins along c": {"Mo": 0.031, "Pt1": -0.016, "Pt3": -0.012}, "spins along a": {"Mo": 0.022, "Pt1": -0.019, "Pt3": -0.002}}}, "structure": {"cell": {"a": 3.925, "c": 7.797}, "sites": [["Mo", "1a", 0, 0, 0], ["Pt", "1c", 0.5, 0.5, 0], ["Pt", "1d", 0.5, 0.5, 0.5], ["Pt", "4i", 0, 0.5, 0.2463], ["Zn", "1b", 0, 0, 0.5]], "relaxed_in": "r²SCAN", "starting_structure": "a calculated one, made by putting other elements into a structure from the Materials Project or the Crystallography Open Database and relaxing it with the learned potential PET-OMat"}, "ground_state": {"method": "r²SCAN", "program": "dft", "energy_above_hull_meV_per_atom": 0, "magnetic_order": "antiferromagnetic"}, "notes_on_the_results": {"notes": ["In the calculated order, spins are parallel out to 5.55 Å, and opposed in all of the Mo–Mo pairs at 7.80 Å and in none at 7.85 Å. The real crystal's pattern can be another.", "Spin–orbit coupling is added to the collinear state by second variation. In r²SCAN the spin moments within atomic spheres are Mo ±0.56 μB.", "The easy axis is c. Spins at right angles to it, along a, cost 0.52 meV per magnetic atom more, so K = 0.69 MJ/m³, to within about 0.06 from the k-points and how they are summed.", "In meV per magnetic atom, the energy along a less that along c is made of +0.50 from spin–orbit coupling in second variation with smearing, +0.02 from removing the smearing and +0.00 from the dipolar fields between the atoms (without a sample's shape). Half the change in each element's spin–orbit energy is Mo +0.07, Pt +0.40, Zn +0.00. That splits what two elements cause together equally between them, and would add up to the first part if second order were exact.", "Orbital moments are means over a site's atoms, projected on orthogonalised (Löwdin) atomic orbitals, in second variation, and positive where parallel to the atom's spin.", "The dipolar part is summed over the spin density of the run without spin–orbit coupling. It leaves out each atom's field on itself, taking an atom to be all the points that lie nearest to it.", "In its projected form, r²SCAN sees the spin density only along the direction that is being tested, so a tilt of the spins away from that direction has no exchange field.", "The finest k-mesh has 1,600 points. The directions' energies are summed on it by tetrahedra, which have no smearing but converge more slowly with the k-mesh. The density, the spin and orbital moments and the elements' shares have a Gaussian smearing of 0.1 eV. The PAW data and the cutoff, of 627 eV, are the defaults of the DFT code."]}, "run_times": {"this_property": ["r²SCAN single point (16 atoms, 200 k-points, spin-polarised): 88 s on 8 vCPUs (Intel Xeon).", "NumPy and SciPy, dipolar sum over the spin density: 15 s on 8 vCPUs (Intel Xeon).", "r²SCAN single point with force-theorem magnetic anisotropy, continued from the converged state (16 atoms, 200 k-points, 1,600-point k-mesh for the non-self-consistent bands, spin-polarised): 12 min on 8 vCPUs (Intel Xeon).", "Together these used 1.8 vCPU-hours."]}}